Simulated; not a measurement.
{"formula": "Sr2Pd2Al", "space_group": "C2/c", "property": "electric field gradients and quadrupole couplings", "method": {"name": "r²SCAN", "program": "our DFT code", "known_error": "In our tests on 74 crystals, 83 quadrupole couplings of various elements lay typically 10% from the measured ones, and within 25% four times in five, though small ones can be far off."}, "notes": ["The gradients are for atoms at rest. Vzz is the tensor's principal value of largest size. A coupling is the size of eQVzz/h, for the isotope's tabulated quadrupole moment Q (Stone, IAEA, INDC(NDS)-0833, 2021).", "The gradient at Pd is what is left of large parts that cancel. In our repeats of gradients over 0.3 × 10²¹ V/m² that passed our other checks, our DFT code's and VASP's sizes differed by over a quarter at 3 of 36 sites of Pd and 12 of 55 of Pt."], "caution": "Some of these results are doubtful; see the notes after them.", "values": {"sites": {"Sr": {"Vzz_1e21_V_per_m2": -6.17, "asymmetry": 0.99, "isotope": "87Sr", "quadrupole_coupling_size_MHz": 45.5, "highest_NQR_line_MHz": 6.94}, "Pd": {"Vzz_1e21_V_per_m2": 10.1, "asymmetry": 0.93, "isotope": "105Pd", "quadrupole_coupling_size_MHz": 162, "highest_NQR_line_MHz": 43.2}, "Al": {"Vzz_1e21_V_per_m2": -1.29, "asymmetry": 0.4, "Vzz_axis": "towards a neighbouring Pd", "isotope": "27Al", "quadrupole_coupling_size_MHz": 4.56, "highest_NQR_line_MHz": 1.33}}}, "structure": {"cell": {"a": 10.296, "b": 6.078, "c": 7.981, "beta": 102.22}, "sites": [["Sr", "8f", 0.1504, 0.1276, 0.1481], ["Pd", "8f", 0.1233, 0.372, 0.5044], ["Al", "4e", 0, 0.6072, 0.25]], "relaxed_in": "r²SCAN", "starting_structure": "a calculated one from the Open Quantum Materials Database"}, "ground_state": {"method": "r²SCAN", "program": "our DFT code", "energy_above_hull_meV_per_atom": 0, "magnetic_order": "none"}, "notes_on_the_results": {"notes": ["By Löwdin's projections, Al's p orbital along the axis of Vzz holds 0.75 electrons, and the two across it 0.77 each on average. These counts move charge from anions to cations, so they compare only between sites with like neighbours, and to about 0.03 electron. In our tests an imbalance of under 0.2 electron followed the gradient poorly.", "At Sr and Pd, a coarser mesh of k-points may change the gradient by up to a quarter, or by 0.04 × 10²¹ V/m² where it is small.", "Where the asymmetry is near 1, Vzz's sign and axis say little."]}, "run_times": {"this_property": ["Our DFT code, r²SCAN single point with electric field gradients, 2 runs (10 atoms): 19 s (784 k-points) and 31 s (1,680 k-points) on 16 vCPUs (AMD EPYC).", "Our DFT code, r²SCAN single point (10 atoms, 405 k-points): 16 s on 16 vCPUs (AMD EPYC).", "Together these used 18 vCPU-minutes."]}}